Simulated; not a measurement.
{"formula": "C8H17BrN2", "space_group": "P2_1", "property": "Bader charges", "method": {"name": "r²SCAN+rVV10, with Bader's analysis of the density", "program": "our DFT code", "known_error": "In our tests on over 100 crystals, our DFT code's and VASP's mean charges of an element differed by 0.01 e in the median, and by about 0.3 e at most, in perchlorates, where our DFT code's match a calculation with all the electrons."}, "notes": ["Sites are numbered by element in the order of the structure's list, and are given only where an element's atoms differ by 0.05 e or more.", "A Bader charge is not an oxidation state: in a salt it's usually smaller, and in an alloy it also counts how the atoms share the space.", "Our own script averages the atoms' charges, and gives any maximum of the density on a bond between two like atoms of a non-metal or metalloid to those atoms.", "The remaining notes are on the crystal's structure and ground state.", "In a crystal of molecules, the gap in r²SCAN+rVV10 was typically 35 to 45% narrower than by G₀W₀ in our tests."], "structure": {"cell": {"a": 6.705, "b": 11.065, "c": 6.657, "beta": 109.99}, "sites": [["C", "2a", 0.0076, 0, 0.3755], ["C", "2a", 0.0057, 0.3301, 0.8651], ["C", "2a", 0.0619, 0.2392, 0.718], ["C", "2a", 0.121, 0.4128, 0.5367], ["C", "2a", 0.2048, 0.8051, 0.6009], ["C", "2a", 0.2244, 0.0034, 0.1389], ["C", "2a", 0.3087, 0.8622, 0.4498], ["C", "2a", 0.3303, 0.118, 0.2476], ["H", "2a", 0.039, 0.6594, 0.3015], ["H", "2a", 0.0838, 0.7872, 0.0448], ["H", "2a", 0.122, 0.0529, 0.5002], ["H", "2a", 0.0933, 0.5596, 0.7482], ["H", "2a", 0.0886, 0.0239, -0.004], ["H", "2a", 0.1298, 0.447, 0.3858], ["H", "2a", 0.1433, 0.3781, 0.9726], ["H", "2a", 0.228, 0.2115, 0.7867], ["H", "2a", 0.2182, 0.1807, 0.2782], ["H", "2a", 0.2337, 0.8612, 0.7431], ["H", "2a", 0.2741, 0.7166, 0.6533], ["H", "2a", 0.2834, 0.4048, 0.649], ["H", "2a", 0.3352, 0.9464, 0.0937], ["H", "2a", 0.3754, 0.7943, 0.3715], ["H", "2a", 0.402, 0.1601, 0.1406], ["H", "2a", 0.4278, 0.929, 0.5333], ["H", "2a", 0.4561, 0.1001, 0.3999], ["N", "2a", 0.0249, 0.2922, 0.506], ["N", "2a", 0.1361, 0.9255, 0.2742], ["Br", "2a", 0.3845, 0.5833, 0.142]], "relaxed_in": "r²SCAN+rVV10", "starting_structure": "a measured one from the Crystallography Open Database"}, "values": {"mean_charges_e": {"C": 0.23, "H": 0.06, "N": -1.02, "Br": -0.77}, "charges_of_unlike_sites_e": {"C1": 0.22, "C2": 0.21, "C3": 0.31, "C4": 0.34, "C5": 0.34, "C6": 0.26, "C7": 0.2, "C8": -0.06, "H1": 0.03, "H2": 0.07, "H3": 0.07, "H4": 0.1, "H5": 0.06, "H6": 0.04, "H7": 0.08, "H8": 0.06, "H9": 0.05, "H10": 0.03, "H11": 0.04, "H12": 0.03, "H13": 0.05, "H14": 0.08, "H15": 0.05, "H16": 0.1, "H17": 0.04}, "mean_basin_volumes_Å3": {"C": 8.0, "H": 6.1, "N": 9.3, "Br": 42.6}}, "ground_state": {"method": "r²SCAN+rVV10", "program": "our DFT code", "energy_above_hull_meV_per_atom": 142, "magnetic_order": "none"}, "run_times": {"this_property": ["Our DFT code, r²SCAN+rVV10 single point with Bader charges (56 atoms, 90 k-points): 39 s on 16 vCPUs (AMD EPYC)."]}}